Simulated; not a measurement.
{"title": "Co-reactant's ligand exchange, on α-cristobalite SiO₂(101) with 4.9 single silanols per nm²: first WF₆ binds at O–H and loses F as HF; and in this step glycol replaces the grafted group's F with OCH₂CH₂OH, releasing HF", "sort": "co-reactant's ligand exchange", "process": "Steps of this sort occur in a co-reactant's half-cycle of atomic layer deposition. These molecules and this surface are one of many combinations that were calculated for comparison, and need not be a working process.", "equation": "O–WF₅* + glycol → O–WF₄(OCH₂CH₂OH)* + HF", "notation": "A star marks what is bound to the surface. The atoms before a grafted atom count the surface's hydrogens that its ligands have taken, and it may be bonded to more.", "surface": "α-cristobalite SiO₂(101) with 4.9 single silanols per nm², carrying the product of O–H* + WF₆ → O–WF₅* + HF. Its W atom is bonded to one O of the face's own", "molecules": ["WF₆, tungsten hexafluoride", "glycol, ethylene glycol", "HF, hydrogen fluoride"], "series": [{"series": "on α-cristobalite SiO₂(101) with 4.9 single silanols per nm²: first WF₆ binds at O–H and loses F as HF; and in this step HY replaces the grafted group's F with Y, releasing HF", "what_changes": "the molecule HY", "here": "glycol"}], "method": {"slab": "The slab was cut from the bulk crystal, with two sheets of tetrahedra. Its lowest layers are held at the bulk's places, and their cut bonds are capped with H. Its top was annealed with the learned potential PET-MAD-S 1.6, and r²SCAN+rVV10 then chose among several forms. The cell has r²SCAN+rVV10's own lattice constants. For this record DFT relaxed all but the 40 held atoms of the slab's 117 (WSi₃₂H₁₅O₆₄F₅), in a periodic cell of 12.86 by 12.86 Å at 99° (1.63 nm²) that is 25 Å high. Any DFT that went into making the slab beforehand, as for its lattice constants, was done in our DFT code, another plane-wave PAW code.", "dft": "Plane-wave PAW DFT in VASP 6.6.1, with a cutoff of 500 eV, the Γ point alone, Gaussian smearing of 0.01 eV and a dipole correction. Each gas is one molecule in a box, at the same cutoff. The PAW datasets are VASP's C_GW_new, F_GW_new, H_GW, O_GW_new, Si and W_sv_GW, whose projectors are applied in real space on slabs. Structures were converged on r²SCAN+rVV10's own forces, to 0.03 eV/Å unless a doubt says otherwise, by our optimiser, in which a learned potential only chooses the next point. Each energy is then a single point from a fresh start, with its total moment held at a whole number. Where a closed shell on a slab had orbitals that polarise easily, or a narrow gap, a start with opposed moments was tried too, and a triplet if that won, if the gap was narrow or, in r²SCAN+rVV10, if one atom had filled and empty levels close together. A molecule with a small gap was tried at other total moments. Other methods began from r²SCAN+rVV10's moments, and on a slab kept an open shell's total. The lowest state is given, and that search can miss a lower one. The values in HSE06-D3(BJ), rev-vdW-DF2 and RPBE are such single points on r²SCAN+rVV10's structures, and not those methods' own minima or saddles. RPBE has no dispersion term, so can put a state that dispersion binds, as it does a large adsorbed molecule, far too high. Short launches in RPBE start each run, seed its spins, and print the charges of r²SCAN+rVV10's orbitals, which they then hold still. Their energies and forces, of which VASP can warn, aren't used.", "search": "Paths were searched with the potential PET-MAD (PET-MAD-S 1.6, learned from r²SCAN without spin), with D3(BJ) added. From 8 choices of reacting atoms it relaxed 218 poses with the bonds half made, tried to climb from 32 of them to saddles, and drove the bonds from 20 other starts, and found 23 paths, repeats included. The choices were of these sorts: at the grafted W, with the molecule's hydrogen going straight to the F; at the grafted W, with the molecule's proton passed on by an OH bonded to one Si. A second learned potential made 192 further searches for saddles and relaxed 200 poses of the adsorbed gas. The path that is given began as the second potential's proposal. 8 of the lowest paths were then tried in DFT. The record gives one that runs downhill from the gas if there is one, and otherwise the lowest, preferring those without side reactions. Each saddle has a negative curvature in DFT, and was followed down on both sides. A lower path, or another reaction altogether, may exist. Any barrier between the gas and the path's start wasn't searched for in DFT.", "clusters": "A value “on a cluster” is the slab's in HSE06-D3(BJ), plus the named method's less HSE06-D3(BJ)'s on C2H11F5O4SiW, which is cut from each structure around the reacting atoms, with H on its 4 cut bonds. A gas is its own cluster. Those runs are PySCF's, all-electron and scalar-relativistic (X2C), with density fitting and no counterpoise correction. The functionals are in x2c-TZVPPall with added diffuse functions, and the VV10 and rVV10 terms are evaluated on densities that were converged without them. Whatever the cluster leaves out, such as most of a molecule's binding by dispersion, stays the hybrid's. As a test of the cut, the change from r²SCAN+rVV10 to HSE06-D3(BJ) in the barrier differs by 0.07 eV between cluster and slab, or 10% of that value. In six other cases, ωB97M-V's values on a cluster lay a mean 0.07 eV (6%) from its values on the whole slab in our DFT code, mostly binding more, and 0.19 eV (25%) for one adsorption.", "zero_point_terms": "They are harmonic, from the vibrations of 20 atoms at and around the reacting bonds, with all the others held. Each is for r²SCAN+rVV10's own states, and needn't suit a method whose value is between others. DFT's are from central differences of 0.03 Å, which soften the turning of an X–H, so that a free H₂'s or HF's reads up to about 200i cm⁻¹. "}, "known_errors": ["This sort of step missed our check against measurements. Against 4 measured apparent activation energies, of silanes with silica's OH and of water with Al–CH₃, with zero-point terms added, r²SCAN+rVV10 was off by 0.27 eV on average (31% of their mean size), and too low in 2. On the same structures the error was 0.26 eV (30%) in HSE06-D3(BJ), 0.28 eV (33%) in rev-vdW-DF2, 0.48 eV (56%) in RPBE. Of 5 differences over 0.3 eV between those cases, r²SCAN+rVV10 had the right sign in 3, and was off by 0.45 eV (55%) on average. One reference was measured in supercritical CO₂, and one is our slope through two measured rates. No barrier of a metal precursor, or on a nitride, was checked. As a rough test of energies, one molecule's ligand exchanges in r²SCAN+rVV10 released this share of a whole cycle's measured heat, which includes the film's condensation: 72% for Al₂O₃. These checks, and any counts of repeated searches, are from calculations in our DFT code, another code. On our DFT code's structures for 81 cases, VASP's barriers and energies differed from that code's by a mean 0.016 eV in r²SCAN+rVV10 (1.4% of their mean size), by 0.009 eV or less in HSE06-D3(BJ) and RPBE (under 1%), and by 0.031 eV in rev-vdW-DF2 (3%). In the 38 quickest of 64 cases that were repeated whole, r²SCAN+rVV10's values differed by a median 0.013 eV (1%). But three of those searches ended with another path or site, and had values up to fourfold, or 1.5 eV, apart.", "In 97 random steps of this kind, searched with one potential, a second search with twice the tries found a path more than 0.1 eV lower, or one with no barrier, in 16, where barriers averaged 0.9 eV. Three slower ones hadn't ended, and neither search can find a mechanism that wasn't among its routes.", "In our DFT code, a finer k-mesh moved barriers and reaction energies by under 0.01 eV on average (under 1%), and by 0.17 eV at most.", "Energies are electronic ones, extrapolated to no smearing, with no zero-point, thermal or entropy terms and no spin–orbit coupling. They hold for this slab and coverage, and the slab's size wasn't varied for this case."], "reacting_bonds": {"site_and_mechanism": "at the grafted W, with the molecule's proton passed on by an OH bonded to one Si", "bonds_to_form": ["W112–O118", "H122–O97", "H101–F115"], "bonds_to_break": ["O118–H122", "O97–H101"], "bonds_free_to_break_or_stay": ["W112–F115"]}, "outcome": "One saddle was found on the path.", "values": [{"quantity": "barrier", "definition": "The energy of the saddle less that of the adsorbed complex. The path itself starts 0.25 eV above the latter, and no barrier between those two was calculated.", "eV": {"r²SCAN+rVV10": 0.7, "HSE06-D3(BJ)": 0.99, "rev-vdW-DF2": 0.82, "RPBE": 1.52, "ωB97M-V on a cluster": 0.92}, "agreement": "The slab's 3 methods with dispersion span 0.29 eV, or 41% of r²SCAN+rVV10's value.", "zero_point_term_to_add_eV": {"r²SCAN+rVV10": -0.07}}, {"quantity": "saddle's energy from the gas", "definition": "The energy of the saddle less that of the reactants apart. It's negative where the saddle lies below the gas's level.", "eV": {"r²SCAN+rVV10": -0.4, "HSE06-D3(BJ)": -0.1, "rev-vdW-DF2": -0.2, "RPBE": 1.09, "ωB97M-V on a cluster": -0.15}, "agreement": "The slab's 3 methods with dispersion agree on the sign, and span 0.30 eV, or 75% of r²SCAN+rVV10's value. RPBE, without dispersion, has the opposite sign to r²SCAN+rVV10.", "zero_point_term_to_add_eV": {"r²SCAN+rVV10": 0.0}}, {"quantity": "reverse barrier", "definition": "The energy of the saddle less that of the path's end.", "eV": {"r²SCAN+rVV10": 0.7, "HSE06-D3(BJ)": 0.95, "rev-vdW-DF2": 0.82, "RPBE": 1.3, "ωB97M-V on a cluster": 0.84}, "agreement": "The slab's 3 methods with dispersion span 0.25 eV, or 36% of r²SCAN+rVV10's value.", "zero_point_term_to_add_eV": {"r²SCAN+rVV10": -0.04}}, {"quantity": "adsorption energy", "definition": "The energy of the adsorbed complex less that of the reactants apart. It's negative where the gas binds, before it reacts. Only places near the reacting sites were searched.", "eV": {"r²SCAN+rVV10": -1.1, "HSE06-D3(BJ)": -1.09, "rev-vdW-DF2": -1.03, "RPBE": -0.43, "ωB97M-V on a cluster": -1.07}, "agreement": "The slab's 3 methods with dispersion agree on the sign, and span 0.07 eV, or 6% of r²SCAN+rVV10's value. RPBE, without dispersion, has the same sign as r²SCAN+rVV10.", "zero_point_term_to_add_eV": {"r²SCAN+rVV10": 0.08}}, {"quantity": "reaction energy", "definition": "The energy of the products apart less that of the reactants apart. It's negative where the step releases energy. The surface after was relaxed from this path's end, and may not be in its lowest form.", "eV": {"r²SCAN+rVV10": -0.49, "HSE06-D3(BJ)": -0.54, "rev-vdW-DF2": -0.49, "RPBE": 0.0, "ωB97M-V on a cluster": -0.49}, "agreement": "The slab's 3 methods with dispersion agree on the sign, and span 0.05 eV, or 10% of r²SCAN+rVV10's value.", "zero_point_term_to_add_eV": {"r²SCAN+rVV10": -0.04}}, {"quantity": "reaction energy to the lowest product found", "definition": "The same equation's energy, to the lowest product of a separate search over sites and conformers, which a learned potential proposed and DFT relaxed. No path to that product was calculated. This case's series take this value. Its route or site, before it relaxed: at the grafted W, with the molecule's hydrogen going straight to the F. In it W112 is bonded to O118, O105, F116, F113, F117 and F115; O118 is bonded to C119 and W112.", "eV": {"r²SCAN+rVV10": -0.59, "HSE06-D3(BJ)": -0.65, "rev-vdW-DF2": -0.58, "RPBE": -0.08}, "agreement": "The slab's 3 methods with dispersion agree on the sign, and span 0.07 eV, or 12% of r²SCAN+rVV10's value. RPBE, without dispersion, has the same sign as r²SCAN+rVV10."}, {"quantity": "reaction energy before anything leaves", "definition": "The energy of the path's end less that of the reactants apart.", "eV": {"r²SCAN+rVV10": -1.1, "HSE06-D3(BJ)": -1.05, "rev-vdW-DF2": -1.03, "RPBE": -0.21, "ωB97M-V on a cluster": -0.99}, "agreement": "The slab's 3 methods with dispersion agree on the sign, and span 0.07 eV, or 6% of r²SCAN+rVV10's value. RPBE, without dispersion, has the same sign as r²SCAN+rVV10.", "zero_point_term_to_add_eV": {"r²SCAN+rVV10": 0.04}}, {"quantity": "desorption energy of what leaves", "definition": "The energy of the products apart less that of the path's end. It includes the surface's relaxation afterwards, and no barrier to it was searched for.", "eV": {"r²SCAN+rVV10": 0.61, "HSE06-D3(BJ)": 0.51, "rev-vdW-DF2": 0.54, "RPBE": 0.21, "ωB97M-V on a cluster": 0.5}, "agreement": "The slab's 3 methods with dispersion agree on the sign, and span 0.10 eV, or 16% of r²SCAN+rVV10's value. RPBE, without dispersion, has the same sign as r²SCAN+rVV10.", "zero_point_term_to_add_eV": {"r²SCAN+rVV10": -0.09}}], "rate_constants": {"about": "log₁₀ of rates in s⁻¹ over one saddle at one site, by harmonic transition-state theory. Each takes its method's energies, and r²SCAN+rVV10's quantum vibrations of the atoms that the zero-point terms cover, with those under 50 cm⁻¹ raised to that. The spread is that of the methods with dispersion. It isn't the whole error, since tunnelling, other paths, anharmonic motion and the other atoms' entropy are left out. None is given where a barrier is too low for the theory, or from a molecule that the method binds by under 3kT. They haven't been checked against measurements, and aren't rates of growth or etching.", "tables": [{"of": "From the gas over the saddle. It's for a free site and an ideal gas at 1 Torr, and holds while adsorbed molecules mostly desorb again. None is given where they would mostly fill the site.", "rates": [{"celsius": 200, "log10_per_second": {"r²SCAN+rVV10": 2.4, "HSE06-D3(BJ)": -0.8, "rev-vdW-DF2": 0.3, "RPBE": -13.5, "ωB97M-V on a cluster": -0.3}, "spread_in_decades": 3.2}, {"celsius": 300, "log10_per_second": {"r²SCAN+rVV10": 1.6, "HSE06-D3(BJ)": -1.1, "rev-vdW-DF2": -0.2, "RPBE": -11.5, "ωB97M-V on a cluster": -0.7}, "spread_in_decades": 2.7}, {"celsius": 400, "log10_per_second": {"r²SCAN+rVV10": 1.0, "HSE06-D3(BJ)": -1.2, "rev-vdW-DF2": -0.5, "RPBE": -10.1, "ωB97M-V on a cluster": -0.9}, "spread_in_decades": 2.2}]}, {"of": "From the adsorbed complex over the saddle. The molecule can desorb instead, so this doesn't rank gases by how readily they react.", "rates": [{"celsius": 100, "log10_per_second": {"r²SCAN+rVV10": 2.4, "HSE06-D3(BJ)": -1.5, "rev-vdW-DF2": 0.7, "RPBE": -8.7, "ωB97M-V on a cluster": -0.6}, "spread_in_decades": 3.9}, {"celsius": 200, "log10_per_second": {"r²SCAN+rVV10": 4.1, "HSE06-D3(BJ)": 1.0, "rev-vdW-DF2": 2.7, "RPBE": -4.7, "ωB97M-V on a cluster": 1.7}, "spread_in_decades": 3.1}, {"celsius": 300, "log10_per_second": {"r²SCAN+rVV10": 5.1, "HSE06-D3(BJ)": 2.6, "rev-vdW-DF2": 4.0, "RPBE": -2.1, "ωB97M-V on a cluster": 3.2}, "spread_in_decades": 2.5}, {"celsius": 400, "log10_per_second": {"r²SCAN+rVV10": 5.9, "HSE06-D3(BJ)": 3.7, "rev-vdW-DF2": 4.9, "RPBE": -0.3, "ωB97M-V on a cluster": 4.2}, "spread_in_decades": 2.2}]}, {"of": "Backwards from the path's end over the saddle. The molecule can desorb instead, so this doesn't rank gases by how readily they react.", "rates": [{"celsius": 100, "log10_per_second": {"r²SCAN+rVV10": 2.4, "HSE06-D3(BJ)": -1.0, "rev-vdW-DF2": 0.7, "RPBE": -5.7, "ωB97M-V on a cluster": 0.4}, "spread_in_decades": 3.4}, {"celsius": 200, "log10_per_second": {"r²SCAN+rVV10": 4.2, "HSE06-D3(BJ)": 1.5, "rev-vdW-DF2": 2.8, "RPBE": -2.2, "ωB97M-V on a cluster": 2.6}, "spread_in_decades": 2.7}, {"celsius": 300, "log10_per_second": {"r²SCAN+rVV10": 5.3, "HSE06-D3(BJ)": 3.1, "rev-vdW-DF2": 4.2, "RPBE": null, "ωB97M-V on a cluster": 4.1}, "spread_in_decades": 2.2}, {"celsius": 400, "log10_per_second": {"r²SCAN+rVV10": 6.1, "HSE06-D3(BJ)": 4.3, "rev-vdW-DF2": 5.2, "RPBE": null, "ωB97M-V on a cluster": 5.0}, "spread_in_decades": 1.8}]}]}, "notes": ["HSE06-D3(BJ)'s exact exchange is on VASP's coarser grid (PRECFOCK = Fast). "], "states": {"about": "All of these are r²SCAN+rVV10's, unless a key names another method. An atom's number is its place in the cell, and a bonded neighbour is any atom within about 1.3 times the sum of the covalent radii, which at a saddle can be a mere contact. Energies count from the surface before the step, with any arriving gas far away. An imaginary wavenumber is from DFT's curvature along a direction that the optimiser's model gave, so its size is roughly a lower limit. Stiff vibrations are the harmonic ones above 1300 cm⁻¹, of the atoms around the reacting bonds alone. A slab's gap and edges are those of the whole thin slab at its k-points, surface states and underside included, so they aren't the material's own. Where a molecule has no bound empty level, its LUMO is a state of its box. The dipole is the whole cell's, and is positive where its positive end is on top. Bader's charges are from VASP's smooth valence density, in basins that critic2 found, and in tests lay up to 0.23 e from those of our DFT code (about 6% of Si's, and 10% of H's). ", "in_order": [{"state": "the surface before the step", "is": "a minimum", "lengths_Å": {"H101–F115": 3.93, "O97–H101": 0.97, "W112–F115": 1.86}, "stiff_vibrations_per_cm": [3752], "bonded_neighbours_Å": {"O97": "H101 0.97, Si73 1.62", "H101": "O97 0.97", "W112": "O105 1.83, F114 1.84, F116 1.84, F113 1.85, F115 1.86, F117 1.87", "F115": "W112 1.86"}, "bader_charges_e": {"O97": -1.49, "H101": 0.7, "W112": 3.39, "F115": -0.61}, "gap_eV": {"r²SCAN+rVV10": 3.35, "HSE06-D3(BJ)": 4.51}, "band_edges_from_the_vacuum_eV": {"r²SCAN+rVV10": {"highest_filled": -8.51, "lowest_empty": -5.16}, "HSE06-D3(BJ)": {"highest_filled": -9.41, "lowest_empty": -4.9}}, "dipole_e_Å": -0.3}, {"state": "the arriving gas", "is": "a molecule of C₂H₆O₂", "lengths_Å": {"O118–H122": 0.96}, "bonded_neighbours_Å": {"O118": "H122 0.96, C119 1.42", "H122": "O118 0.96"}, "bader_charges_e": {"O118": -1.19, "H122": 0.64}, "homo_lumo_gap_eV": {"r²SCAN+rVV10": 6.16, "HSE06-D3(BJ)": 6.82}}, {"state": "the adsorbed complex", "is": "a minimum off the path, the lowest that was found with the gas whole, which may lie at another site", "energy_eV": -1.1, "lengths_Å": {"O118–H122": 0.97, "O121–H111": 1.71, "O118–H101": 1.78}, "bonded_neighbours_Å": {"H101": "O97 0.98", "H111": "O108 0.98", "O118": "H122 0.97, C119 1.43", "O121": "H127 0.97, C120 1.43", "H122": "O118 0.97"}, "bader_charges_e": {"H101": 0.71, "H111": 0.72, "O118": -1.21, "O121": -1.23, "H122": 0.65, "sum over the atoms from the gas": 0.04}, "gap_eV": {"r²SCAN+rVV10": 2.14, "HSE06-D3(BJ)": 3.28}, "dipole_e_Å": 0.04}, {"state": "the path's start", "is": "a minimum", "energy_eV": -0.85, "lengths_Å": {"W112–O118": 2.19, "H122–O97": 1.58, "H101–F115": 1.87, "O118–H122": 1.0, "O97–H101": 0.97, "W112–F115": 1.95}}, {"state": "the saddle", "is": "a saddle", "energy_eV": -0.4, "lengths_Å": {"W112–O118": 2.01, "H122–O97": 1.04, "H101–F115": 1.29, "O118–H122": 1.52, "O97–H101": 1.08, "W112–F115": 2.08}, "angles_deg": {"H122–O118–W112": 123, "F115–W112–O118": 71, "O118–H122–O97": 144, "H101–O97–H122": 93, "O97–H101–F115": 157, "W112–F115–H101": 122}, "imaginary_wavenumber_per_cm": 326, "bonded_neighbours_Å": {"O97": "H122 1.04, H101 1.08, Si73 1.67", "H101": "O97 1.08", "W112": "O105 1.86, O118 2.01, F113 1.86, F116 1.87, F114 1.88, F117 1.93, F115 2.08", "F115": "W112 2.08", "O118": "C119 1.43, W112 2.01", "H122": "O97 1.04"}, "bader_charges_e": {"O97": -1.48, "H101": 0.71, "W112": 3.34, "F115": -0.71, "O118": -1.13, "H122": 0.7}, "gap_eV": {"r²SCAN+rVV10": 3.64, "HSE06-D3(BJ)": 4.78}, "dipole_e_Å": -0.34}, {"state": "the path's end", "is": "a minimum", "energy_eV": -1.1, "lengths_Å": {"W112–O118": 1.86, "H122–O97": 0.99, "H101–F115": 0.96, "O118–H122": 2.67, "O97–H101": 1.57, "W112–F115": 3.54}, "bonded_neighbours_Å": {"O97": "H122 0.99, Si73 1.64", "H101": "F115 0.96", "W112": "F117 1.85, F116 1.86, F114 1.87, F113 1.88, O118 1.86, O105 1.86", "F115": "H101 0.96", "O118": "C119 1.42, W112 1.86", "H122": "O97 0.99"}, "bader_charges_e": {"O97": -1.48, "H101": 0.75, "W112": 3.32, "F115": -0.79, "O118": -1.07, "H122": 0.68}, "gap_eV": {"r²SCAN+rVV10": 3.89, "HSE06-D3(BJ)": 5.05}, "dipole_e_Å": 0.06}, {"state": "the surface after the step", "is": "a minimum", "lengths_Å": {"W112–O118": 1.84, "H122–O97": 0.97, "O118–H122": 2.56}, "bonded_neighbours_Å": {"O97": "H122 0.97, Si73 1.61", "W112": "O105 1.84, O118 1.84, F114 1.86, F116 1.87, F117 1.88, F113 1.88", "O118": "C119 1.42, W112 1.84", "H122": "O97 0.97"}, "bader_charges_e": {"O97": -1.49, "W112": 3.32, "O118": -1.06, "H122": 0.68}, "gap_eV": {"r²SCAN+rVV10": 3.7, "HSE06-D3(BJ)": 4.89}, "band_edges_from_the_vacuum_eV": {"r²SCAN+rVV10": {"highest_filled": -7.82, "lowest_empty": -4.12}, "HSE06-D3(BJ)": {"highest_filled": -8.74, "lowest_empty": -3.85}}, "dipole_e_Å": 0.23}, {"state": "the leaving gas", "is": "a molecule of HF", "lengths_Å": {"H101–F115": 0.92}, "stiff_vibrations_per_cm": [4050], "bonded_neighbours_Å": {"H101": "F115 0.92", "F115": "H101 0.92"}, "bader_charges_e": {"H101": 0.76, "F115": -0.76}, "homo_lumo_gap_eV": {"r²SCAN+rVV10": 9.72, "HSE06-D3(BJ)": 10.73}}]}, "structures": {"about": "Positions in Å of the reacting groups and the atoms that hold them, with the vacuum along +z. The slab is periodic in its plane, so two bonded atoms may be printed a cell apart. The minima and saddles are r²SCAN+rVV10's.", "the path's start": "Si73 4.88 7.33 12.31; O97 4.66 7.96 13.81; H101 3.87 8.53 13.91; O105 5.09 11.67 14.32; W112 4.60 11.17 16.03; F113 4.09 10.42 17.65; F114 6.36 11.29 16.67; F115 3.45 9.86 15.16; F116 4.75 12.89 16.73; F117 2.88 11.96 15.88; O118 5.61 9.25 15.81; C119 6.64 8.68 16.66; C120 6.66 7.18 16.52; O121 7.04 6.85 15.18; H122 5.36 8.65 15.05; H123 6.40 8.96 17.69; H124 7.60 9.12 16.38; H125 5.68 6.75 16.75; H126 7.40 6.79 17.24; H127 7.33 5.93 15.09", "the saddle": "Si73 4.88 7.33 12.30; O97 4.67 7.91 13.86; H101 3.96 8.66 14.17; O105 5.09 11.59 14.28; W112 4.72 10.91 15.96; F113 4.09 10.12 17.53; F114 6.50 11.19 16.49; F115 3.48 9.63 14.88; F116 4.74 12.53 16.88; F117 2.94 11.65 15.78; O118 5.63 9.13 15.74; C119 6.61 8.63 16.65; C120 6.69 7.12 16.50; O121 7.02 6.83 15.13; H122 5.37 8.20 14.57; H123 6.33 8.87 17.68; H124 7.58 9.09 16.43; H125 5.73 6.66 16.75; H126 7.46 6.74 17.18; H127 7.36 5.93 15.02", "the path's end": "Si73 4.87 7.38 12.31; O97 4.83 8.01 13.81; H101 3.72 8.83 14.57; O105 5.04 11.59 14.25; W112 5.68 11.53 15.99; F113 6.35 11.61 17.75; F114 7.44 11.66 15.38; F115 3.07 9.30 15.11; F116 5.72 13.39 16.11; F117 3.96 11.52 16.67; O118 5.94 9.69 16.14; C119 6.86 8.91 16.89; C120 6.57 7.44 16.75; O121 6.77 7.05 15.38; H122 5.53 7.69 14.43; H123 6.79 9.21 17.94; H124 7.87 9.15 16.52; H125 5.54 7.22 17.04; H126 7.26 6.89 17.40; H127 6.94 6.10 15.30"}, "run_times": ["search for the lowest product with the learned potential PET-MAD and D3(BJ), 2 runs (119 to 127 atoms): 458 to 581 s each on 16 vCPUs (AMD EPYC, Intel Xeon).", "first guesses at the step's saddles with the learned potential PET-MAD and D3(BJ), 2 runs (119 to 127 atoms): 653 to 697 s each on 16 vCPUs (AMD EPYC).", "relaxations with a learned potential, and not DFT, 3 runs (117 to 127 atoms): 47 to 66 s each on one shared H100.", "checks of the proposed structures with the learned potential PET-MAD and D3(BJ), 3 runs (119 to 127 atoms): 41 to 1,094 s each on 8 vCPUs (AMD EPYC).", "search for the step's paths with the learned potential PET-MAD and D3(BJ) (127 atoms): 11,530 s on 16 vCPUs (AMD EPYC).", "searches for saddles and their ends with a learned potential, and not DFT, 3 runs (127 atoms): 50 to 282 s each on one shared H100.", "single points of a molecule or a capped cluster in HSE06-D3(BJ), ωB97M-V, r²SCAN+rVV10, in a triple-zeta basis, in PySCF, 3 runs (2 to 14 atoms): 7 to 189 s each on 8 vCPUs (AMD EPYC, Intel Xeon).", "single points of a molecule or a capped cluster in HSE06-D3(BJ), ωB97M-V, r²SCAN+rVV10, in a triple-zeta basis, in PySCF, 4 runs (22 to 24 atoms): 306 to 425 s each on 16 vCPUs (AMD EPYC, Intel Xeon)."]}